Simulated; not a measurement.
{"formula": "Na3FeSn3S8", "space_group": "R-3m", "property": "Mössbauer parameters", "of": {"nucleus": "119Sn"}, "method": {"name": "r²SCAN", "program": "dft", "known_error": "In our tests its isomer shifts missed 27 measured ones by 0.12 mm/s on average, and its splittings were typically a quarter off, and too large for tin(II)."}, "notes": ["The parameters are for atoms at rest. Velocities are for the γ ray of 23.87 keV. The splitting has the sign of eQVzz, for the excited level's tabulated quadrupole moment Q of −132 mb (Stone, IAEA, INDC(NDS)-0833, 2021).", "The hyperfine field rests on the calculated magnetic order, leaves out its orbital and dipolar parts, and isn't given as a value. At Sb in Pd₂MnSb it was 15% too large (Phys. Rev. C 13, OSTI 7362589).", "The isomer shift is against CaSnO₃ or SnO₂, from the density at the nucleus by a straight line that is fitted to the measured shifts of 27 sites. How well it ranks similar crystals hasn't been tested.", "Spin–orbit coupling is left out, which can move the gradients at and beside Sn. In our tests it moved some heavy elements' by next to nothing, and Bi's in Bi₂Se₃ by over half.", "The gradients are those of the magnetic state, whose order, uneven filling of the orbitals or slight distortion can give a site a gradient or an asymmetry that the structure's symmetry forbids.", "A range runs over a site's atoms, which the magnetic state makes differ.", "The remaining notes are on the crystal's structure and ground state.", "Without a U, r²SCAN can turn an insulating sulfide or selenide with moments into a metal, as r²SCAN did GaV₄S₈ in our tests, though most such metals had no gap in HSE06 either.", "r²SCAN can give a metal moments that are too large, or that the real one lacks, and can choose the wrong order."], "caution": "The crystal's structure or ground state is in some doubt; see the notes after the results.", "values": {"sites": {"Sn": {"isomer_shift_mm_per_s": {"from": 1.82, "to": 1.86}, "quadrupole_splitting_mm_per_s": {"from": -0.62, "to": -0.54}, "Vzz_1e21_V_per_m2": {"from": 6.35, "to": 7.39}, "asymmetry": 0.34, "Vzz_axis": "towards a neighbouring S", "contact_hyperfine_field_T": null}}}, "structure": {"cell": {"a": 7.499, "c": 20.27}, "sites": [["Na", "9d", 0.5, 0, 0.5], ["Fe", "3a", 0, 0, 0], ["Sn", "9e", 0.5, 0, 0], ["S", "6c", 0, 0, 0.257], ["S", "18h", 0.1604, 0.8396, 0.0682]], "relaxed_in": "r²SCAN", "starting_structure": "a calculated one from the Alexandria database"}, "ground_state": {"method": "r²SCAN", "program": "dft", "energy_above_hull_meV_per_atom": 43, "magnetic_order": "antiferromagnetic"}, "notes_on_the_results": {"notes": ["At Sn the calculation gives a contact hyperfine field of size 0.0 to 128.6 T.", "By Löwdin's projections, Sn's valence shell holds 1.34 s and 1.89 p electrons, of which the p orbital along the axis of Vzz holds 0.60 electrons, and the two across it 0.64 each on average. These counts move charge from anions to cations, so they compare only between sites with like neighbours, and to about 0.03 electron. In our tests an imbalance of under 0.2 electron followed the gradient poorly. In a few test crystals an s electron was worth about +3.6 mm/s of shift, and a p electron −0.4.", "The remaining notes are on the crystal's structure and ground state.", "A non-collinear magnetic order, of which none was calculated, is likely to be lower."]}, "run_times": {"this_property": ["r²SCAN single point with electric field gradients, 2 runs (30 atoms, spin-polarised): 23 s (100 k-points) and 91 s (192 k-points) on 16 vCPUs.", "r²SCAN single point (30 atoms, 144 k-points, spin-polarised): 2.3 min on 16 vCPUs (Intel Xeon).", "Together these used 67 vCPU-minutes."]}}